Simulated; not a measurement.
{"formula": "Tl2Cu2SnBr6", "space_group": "C2/m", "property": "spin–orbit splittings at the band edges", "method": {"name": "r²SCAN with spin–orbit coupling", "program": "dft", "known_error": "In our tests on 11 semiconductors with no atom heavier than tellurium, r²SCAN's split-off energies were typically 5% under the measured ones (in Carrier and Wei, arXiv:cond-mat/0403409), while its gaps are usually too narrow, and its spin splittings have had only one test against measurement (Sakano et al., arXiv:1205.3005)."}, "notes": ["The bands, and so the gap, were made self-consistent with spin–orbit coupling, with no atom moved.", "The crystal has an inversion, which with time reversal keeps every level twofold, so no band's spins are split.", "Coordinates of k are in the reciprocal axes of the conventional cell.", "The remaining notes are on the crystal's structure and ground state.", "r²SCAN binds monovalent Cu in halides too weakly against divalent Cu and the metal, by 0.3 to 0.5 eV for each Cu atom in our tests against measurement. So it makes the real CuCl, CuBr and CuI unstable, and halides with less Cu too stable.", "r²SCAN+rVV10 puts Cu's and Ag's filled d levels too high, so such a compound's gap is typically 1 to 2 eV too narrow, and can close."], "structure": {"cell": {"a": 13.48, "b": 7.68, "c": 7.795, "beta": 122.07}, "sites": [["Tl", "4i", 0.244, 0, 0.7173], ["Cu", "4i", 0.4542, 0, 0.3073], ["Sn", "2a", 0, 0, 0], ["Br", "4i", 0.2497, 0, 0.1464], ["Br", "8j", 0.0638, 0.2519, 0.328]], "relaxed_in": "r²SCAN+rVV10", "starting_structure": "a calculated one from the Alexandria database"}, "values": {"r²SCAN_gap_without_the_coupling_eV": 1.65, "r²SCAN_gap_with_the_coupling_eV": 1.6, "valence_top_at": "near k = (0.01, 0.28, 0.49)", "conduction_bottom_at": "zone-boundary point k = (0, 0, 0.5)", "valence_spin_splitting_meV": 0, "valence_spin_splitting_coefficient_α_eV_Å": 0, "conduction_spin_splitting_meV": 0, "conduction_spin_splitting_coefficient_α_eV_Å": 0}, "ground_state": {"method": "r²SCAN+rVV10", "program": "dft", "energy_above_hull_meV_per_atom": 98, "magnetic_order": "none"}, "notes_on_the_results": {"notes": ["Without the coupling, neither edge is a threefold level that lies clear of the other bands, so no split-off energy is given."]}, "run_times": {"this_property": ["r²SCAN single point, 2 runs (11 atoms): 4 s (3×3×3 k-mesh) and 9 s (120 k-points) on 4 vCPUs (AMD EPYC).", "r²SCAN single point with band energies (11 atoms, 3×3×3 k-mesh, bands at 82 k-points): 5 s on 16 vCPUs (AMD EPYC).", "r²SCAN single point with band energies, 2 runs (11 atoms, 3×3×3 k-mesh): 5 s (bands at 10 k-points) and 6 s (bands at 15 k-points) on 4 vCPUs (AMD EPYC).", "r²SCAN+SOC single point with band energies (11 atoms, 3×3×3 k-mesh, with a search for the band edges over many further k-points): 7 s on 16 vCPUs (AMD EPYC).", "Together these used 4.8 vCPU-minutes."]}}